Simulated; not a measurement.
{"material": "amorphous Ti₃₈Nb₂₉Si₁₇Al₁₆ oxide", "nominal_atomic_percent": {"Al": 5.22, "Nb": 9.46, "O": 67.37, "Si": 5.55, "Ti": 12.4}, "how_its_cells_were_made": "The learned potential PET-MAD-S 1.6 cooled 6 melts of about 100 atoms (starting temperature 3400 to 4000 K) at 75 to 89 K/ps, with its pressure corrected to DFT's, to 45% of their starting temperature, and then to 300 K in a few ps. VASP, in r²SCAN+rVV10 without spin, then relaxed each glass's atoms and volume at 0 K. Springs kept the hot anions from pairing. So fast a quench leaves more disorder than a real glass has, and the composition may really crystallise or unmix.", "cell": "Number 1 of 6. One cell's values scatter about the glass's.", "atoms_in_the_cell": {"Al": 5, "Nb": 9, "O": 66, "Si": 6, "Ti": 12}, "structure": {"method": "A learned potential's quench, last relaxed in r²SCAN+rVV10 by our DFT code.", "cubic_cell_side_angstrom": 10.837, "positions_angstrom": {"Al": [[6.76, 4.07, 3.87], [7.55, 5.32, 6.34], [4.31, 9.68, 9.33], [1.7, 6.03, 4.74], [7.27, 8.99, 8.39]], "Nb": [[6.86, 10.76, 0.63], [3.48, 1.49, 6.91], [6.17, 1.62, 9.07], [3.86, 4.16, 9.33], [0.18, 8.84, 6.03], [7.33, 5.75, 9.98], [7.14, 6.81, 2.96], [1.14, 10.63, 8.71], [4.8, 7.05, 7.78]], "O": [[8.91, 6.77, 2.52], [1.59, 7.78, 5.06], [0.21, 9.74, 10.33], [9.18, 5.93, 6.3], [7.9, 4.16, 2.48], [1.5, 10.1, 5.47], [3.47, 5.77, 8.39], [8.74, 10.67, 3.15], [6.85, 7.28, 8.87], [0.21, 7.42, 7.31], [3.95, 10.37, 6.34], [6.92, 10.52, 9.42], [2.34, 9.58, 1.18], [6.27, 1.7, 0.07], [10.36, 3.01, 10.23], [3.29, 5.78, 4.13], [8.95, 8.87, 8.94], [7.3, 3.61, 5.6], [8.58, 0.74, 5.54], [7.81, 4.83, 8.22], [5.94, 6.01, 6.81], [3.57, 5.82, 1.36], [0.94, 5.23, 6.07], [3.88, 7.78, 6.37], [5.51, 3.31, 8.74], [6.68, 6.6, 0.91], [5.4, 9.08, 8.01], [4.88, 10.19, 0.09], [1.78, 1.0, 7.23], [3.28, 3.14, 7.83], [8.52, 1.09, 0.92], [7.98, 2.03, 8.49], [1.48, 1.33, 9.77], [3.74, 9.81, 3.7], [3.9, 1.8, 5.12], [2.59, 9.58, 8.76], [5.37, 5.38, 10.07], [4.31, 7.84, 9.83], [1.76, 4.12, 9.95], [6.04, 2.45, 3.53], [4.44, 0.69, 8.61], [3.88, 3.03, 0.11], [9.6, 3.03, 7.05], [7.08, 8.44, 3.73], [0.91, 6.69, 0.14], [10.68, 10.08, 7.51], [10.68, 8.46, 1.57], [9.54, 8.85, 4.98], [9.84, 2.34, 2.59], [3.45, 3.6, 2.71], [8.03, 9.21, 0.62], [4.8, 8.14, 1.85], [10.48, 5.11, 8.46], [7.39, 9.41, 6.62], [9.1, 6.61, 10.42], [5.55, 5.18, 2.98], [10.31, 4.83, 1.14], [6.14, 10.69, 4.73], [3.76, 1.14, 2.13], [0.16, 0.17, 1.79], [5.91, 10.69, 2.25], [7.27, 5.78, 4.53], [8.09, 4.06, 10.53], [6.22, 1.3, 6.93], [0.72, 6.03, 3.28], [1.6, 2.52, 1.19]], "Si": [[1.1, 2.7, 10.5], [10.61, 5.86, 6.97], [0.75, 9.7, 1.08], [9.57, 0.82, 2.17], [3.2, 2.55, 1.52], [3.93, 5.14, 2.82]], "Ti": [[8.03, 9.95, 4.64], [0.19, 5.32, 10.28], [8.06, 2.12, 6.46], [5.82, 10.4, 6.5], [3.02, 9.13, 5.2], [4.08, 9.81, 1.82], [9.0, 3.45, 1.36], [9.42, 8.48, 10.53], [5.0, 1.11, 3.69], [10.66, 6.57, 1.95], [4.78, 6.89, 0.5], [9.13, 3.54, 8.69]]}}, "density": {"method": "The volume that VASP's r²SCAN+rVV10 gave after the learned potential's quench.", "known_error": "It was 4% from the measured density (root mean square) in 45 oxide glasses and dense films.", "g_per_cm3": 3.61}, "thermal_conductivity": {"method": "Calculated by the harmonic theory of Allen and Feldman, in r²SCAN+rVV10 without spin, by our plane-wave PAW DFT code. That relaxed the cell's atoms again at its volume, to 0.003 eV/Å, and found its force constants by perturbation theory, at 500 eV and Γ. They were interpolated to 4×4×4 wavevectors, with the long-ranged forces of the Born charges. A mode's diffusivity sums its couplings to the others by the heat flux, and we gave that sum's delta function a Gaussian's standard deviation of 1.3 meV, which is four spacings of the lower half of the modes. The modes have Bose–Einstein statistics, and the structure is frozen at every temperature. Anharmonicity, the long free paths of sound waves, any electrons' heat and a film's interfaces are left out.", "known_error": "It usually reads low, and it failed its check on films. For about 55 bulk oxide glasses at room temperature, it gave a median 0.8 of the measured value, and 0.65 to 1.1 for eight in ten. About a quarter of those were measured as diffusivities, which we multiplied by our own heat capacities. For 19 oxide and nitride films the median was 0.8 too, but that range was 0.5 to 1.6, and it predicted the changes between one laboratory's films no better than assuming none. In–Zn and In–Ga–Zn oxides read 0.45 to 0.75, and no oxide of Hf or Zr could be checked. Other temperatures are nearly unchecked, and the cold values can be much lower still, as Si₃N₄'s was at 100 K.", "at_300_k_w_per_m_k": 0.941, "along_x_y_and_z_at_300_k_w_per_m_k": [0.921, 0.944, 0.958], "by_temperature_w_per_m_k": {"100 K": 0.438, "150 K": 0.629, "200 K": 0.767, "250 K": 0.867, "300 K": 0.941, "400 K": 1.04, "500 K": 1.09, "600 K": 1.13}}, "dielectric_response": {"method": "Perturbation theory in r²SCAN+rVV10 by our DFT code, on a shifted 2×2×2 mesh, with the ions' part from the harmonic modes at Γ. One soft mode can dominate that part in a cell.", "known_error": "These weren't themselves checked against measurements. In 356 oxide cells both constants were a median 2% above those of a method in VASP, whose static constant erred by about 25% against measured oxides. That one was 1.6 to 1.8 times too high for five of nine films with much La or Zr, and only 0.4 to 0.6 of the four highest measured constants, those of Nb₂O₅, SrTa₂O₆, LaLuO₃ and a bismuth borate.", "electronic_dielectric_constant": 3.99, "static_dielectric_constant": 15.7, "mean_born_charges_e": {"Al": 3.31, "Nb": 5.77, "O": -2.23, "Si": 3.75, "Ti": 4.7}}, "run_times": ["r²SCAN+rVV10 relaxation, perturbation theory with a field and Allen–Feldman sums in our DFT code (98 atoms): 525 s on 16 vCPUs (AMD EPYC)."]}